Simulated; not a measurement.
{"formula": "Hf2CoRh", "space_group": "P4/mmm", "property": "relaxed structure and formation energy", "method": {"name": "r²SCAN", "program": "dft", "known_error": "On magnetic metals in our tests, it missed measured formation enthalpies by 0.08 eV per atom and volumes by 2% on average. Its competing phases and elements may have used any of our builds. Put on one zero, their energies agreed within 0.13 meV per atom in nine of ten, but about one magnetic run in fifty ended in another state."}, "notes": ["A learned potential took the relaxation's first steps, and DFT finished it. No distortion of lower symmetry was looked for, except any that an order of spins or orbitals brings, so the crystal may be unstable against one.", "The values with spin–orbit coupling rest on a further run, with no atom moved and the spins started along c. All the others leave it out.", "The hull is built from a list of measured and predicted phases of these elements, in the same method. Most of those were relaxed by a learned potential and then loosely by DFT, which in a few left the potential's cell as it was.", "In our tests the cohesive energies of 22 transition metals missed by 0.4 eV per atom on average, and a compound carries its elements' errors in proportion.", "The states at the Fermi level are averaged over about 0.1 eV.", "The formation energy is relative to hcp Hf, ferromagnetic fcc Co (lower in r²SCAN than its usual form) and fcc Rh.", "r²SCAN puts the magnetic metals Cr, Fe and Co too low in energy beside many of their compounds, so one that has been made can seem unstable, most of all where that element is among its competing phases. In our tests, the formation energies of CoSb, Co₂P, Zr₂Co, HfCo₂, FeGe, FeSi and Cr₃Si lay about 0.1 to 0.2 eV per atom above measured ones, but those of Pt's alloys with Cr or Fe (CrPt₃, FePt, FePt₃ and Fe₃Pt) lay about as far below.", "r²SCAN can give a metal moments that are too large, or that the real one lacks, and can choose the wrong order."], "caution": "Some of these results are doubtful; see the notes after them.", "structure": {"cell": {"a": 3.19, "c": 6.523}, "sites": [["Hf", "2g", 0, 0, 0.2422], ["Co", "1c", 0.5, 0.5, 0], ["Rh", "1d", 0.5, 0.5, 0.5]], "relaxed_in": "r²SCAN", "before_relaxation": {"source": "a calculated one from the Alexandria database", "space_group": "P4/mmm", "cell": {"a": 3.221, "c": 6.386}, "sites": [["Hf", "2g", 0, 0, 0.2406], ["Co", "1c", 0.5, 0.5, 0], ["Rh", "1d", 0.5, 0.5, 0.5]]}}, "values": {"formation_energy_eV_per_atom": -0.654, "energy_above_hull_meV_per_atom": 25, "cohesive_energy_eV_per_atom": 6.38, "band_gap_eV": 0.0, "states_at_fermi_level_per_eV_per_atom": 0.6, "unenhanced_sommerfeld_coefficient_mJ_per_K2_per_mol_of_atoms": 1.41, "density_g_per_cm3": 12.98, "volume_Å3_per_atom": 16.59, "magnetic_order": "antiferromagnetic", "kind_of_order_is_decided_in_this_method": true, "net_moment_μB_per_formula_unit": 0.0, "formation_energy_with_spin_orbit_eV_per_atom": -0.662, "band_gap_with_spin_orbit_eV": 0.0, "states_at_fermi_level_with_spin_orbit_per_eV_per_atom": 0.6, "dimensions_of_bonding": 3, "is_polar": false, "nearest_neighbours_Å": {"Hf–Co": 2.75, "Hf–Rh": 2.81}, "neighbours": {"Hf": "4 Co at 2.75 Å, 4 Rh at 2.81 Å and 6 Hf (1 at 3.16, 4 at 3.19 and 1 at 3.36 Å)", "Co": "8 Hf at 2.75 Å, 4 Co at 3.19 Å and 2 Rh at 3.26 Å", "Rh": "8 Hf at 2.81 Å, 4 Rh at 3.19 Å and 2 Co at 3.26 Å"}, "lowest_mixture_of_other_formulas": [{"formula": "HfCo", "space_group": "Pm-3m", "share_of_atoms": 0.5, "formation_energy_eV_per_atom": -0.412, "structure_is_from": "the Materials Project"}, {"formula": "HfRh", "space_group": "Cmcm", "share_of_atoms": 0.5, "formation_energy_eV_per_atom": -0.946, "structure_is_by_analogy": true}], "energy_above_that_mixture_meV_per_atom": 25}, "notes_on_the_results": {"notes": ["Another structure of this formula, one built by analogy in space group Fm-3m, lies 34 meV per atom above the crystal.", "Against the structure on which the magnetic orders were first compared, the lowest one's relaxation strains the crystal by up to 1.8%."]}, "run_times": {"relaxation_and_ground_state": ["The learned potential PET-OMat, first guess at the structure, which DFT may not use (4 atoms): 9 s on 4 vCPUs (AMD EPYC).", "r²SCAN single point, 10 runs: from 6 s (4 atoms, 486 k-points, light settings) to 33 s (8 atoms, 676 k-points, spin-polarised) on 4 vCPUs (AMD EPYC), summing to 2.3 min.", "r²SCAN single point (16 atoms, 128 k-points, spin-polarised, light settings): 16 s on 16 vCPUs (AMD EPYC).", "r²SCAN relaxation (4 atoms, 576 k-points, spin-polarised, 7 steps): 27 s on 4 vCPUs (AMD EPYC).", "r²SCAN relaxation, 2 runs (spin-polarised, 5 steps): 15 s (8 atoms, 256 k-points) and 28 s (4 atoms, 3,150 k-points) on 16 vCPUs (AMD EPYC).", "r²SCAN single point with band energies (8 atoms, 676 k-points, bands at 175 k-points, spin-polarised): 22 s on 16 vCPUs (AMD EPYC).", "r²SCAN single point with density of states (8 atoms, 243 k-points, 1,944-point k-mesh for the density of states, spin-polarised): 15 s on 16 vCPUs (AMD EPYC).", "r²SCAN+SOC single point with density of states (8 atoms, 243 k-points, 1,944-point k-mesh for the density of states): 35 s on 16 vCPUs (AMD EPYC).", "Together these used 46 vCPU-minutes."]}}